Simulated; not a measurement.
{"material": "amorphous La₄₃Al₃₇Hf₂₀ oxide", "family": "amorphous high-κ oxides", "design": {"base": "La", "second": "Hf", "second_percent": 20, "third": "Al", "third_percent": 37, "fourth": null, "fourth_percent": 0, "nitrogen": 0}, "nominal_atomic_percent": {"Al": 14.23, "Hf": 7.69, "La": 16.54, "O": 61.54}, "method": "One cell of this glass, which learned potentials quenched from the melt and DFT then relaxed. One cell's values scatter about the glass's. Springs kept the hot anions from pairing. So fast a quench leaves more disorder than a real glass has, and the composition may really crystallise or unmix. VASP then calculated the cells in r²SCAN+rVV10 at one k-point, without spin. A cell counts as relaxed if no force is over 0.15 eV/Å. A learned potential proposes how the ions follow a strain or a field, and directions in which it slides are pinned. That can leave one cell's modulus a fifth too high. The moduli are Voigt's averages, an upper bound. Neighbours are counted within 1.32 times the cation's usual distance to its three nearest anions, and their means are over the cations. The mean bond length averages each kind of bond's median. The formation energy is from the elements' crystals and molecules, whose runs had their own cutoff and k-meshes, with no correction. The electrons' responses are plain r²SCAN's. The spectrum is of independent electrons on a finer mesh, with the empty bands raised by HSE06's shift. Tauc's line is fitted where α is 30,000 to 200,000 per cm, and no gap is given where it ends well below the cells' lowest transitions. The index is at 633 nm, from ε∞ in a finite field, with that spectrum's dispersion.", "check_against_measurements": {"summary": "Against measurements on dense films and bulk glasses of oxides and oxynitrides, this method's mean error, and its root-mean-square error in a change, were: density 1% low and 5% (45 cases); Young's modulus 18% low and 21% (29 cases); index 1% high and 3% (34 cases); dielectric constant κ 3% low and 37% (76 cases); Tauc gap 13% low and 23% (31 cases, and 1 with no value). Over amorphous materials of all sorts, they were 1% high and 2% for 50 bond lengths, and 1% high and 13% for 53 coordination numbers. No formation energy or thermal conductivity was compared.", "properties": {"density": {"bar": "met", "least_change_taken_as_resolved": "12%"}, "Young's modulus": {"bar": "missed, with an error in a change of 21% (23% among films), against a bar of 11% and 64% for predicting no change", "least_change_taken_as_resolved": "26%"}, "refractive index": {"bar": "missed, with an error in a change of 4.1% among films, against a bar of 3.5% and 19% for predicting no change", "least_change_taken_as_resolved": "7%"}, "dielectric constant κ": {"bar": "missed, with an error in a change of 37% (45% among films), against a bar of 15% and 90% for predicting no change", "least_change_taken_as_resolved": "57%"}, "Tauc gap": {"bar": "missed, with an error in a change of 23%, against a bar of 9% and 39% for predicting no change", "least_change_taken_as_resolved": "26%"}, "mean bond length": {"bar": "missed, with an error in a change of 2.7% among films, against a bar of 2% and 22% for predicting no change", "least_change_taken_as_resolved": "4%"}, "mean coordination number": {"bar": "missed, with an error in a change of 13% (15% among films), against a bar of 10% and 69% for predicting no change", "least_change_taken_as_resolved": "17%"}}}, "known_limit": "In the comparison with measurements, five of nine films with much La or Zr had a calculated κ of 1.6 to 1.8 times the measured one, though two of LaLuO₃ had a third too little. So a rise in κ that comes from adding either may not be real.", "atoms_in_the_cell": {"Al": 14, "Hf": 8, "La": 16, "O": 61}, "density_g_per_cm3": 5.837, "youngs_modulus_gpa": 98.062, "mean_coordination": 5.763, "mean_bond_length_angstrom": 2.222, "formation_energy_ev_per_atom": -3.586, "static_dielectric_constant": 17.333, "refractive_index": 1.913, "tauc_gap_ev": 5.682, "bulk_modulus_gpa": 84.562, "shear_modulus_gpa": 37.522, "electronic_dielectric_constant": 3.571, "hse06_gap_between_levels_at_gamma_ev": 5.208, "failures": [], "structure_from_the_learned_potential": {"cubic_cell_side_angstrom": 11.242, "positions_angstrom": {"Al": [[6.235, 0.839, 0.557], [6.802, 9.126, 4.144], [2.328, 5.189, 1.57], [11.176, 1.65, 7.68], [2.55, 6.253, 5.548], [9.125, 11.107, 1.278], [9.845, 8.003, 8.179], [2.935, 7.515, 7.793], [3.009, 4.082, 4.124], [8.055, 5.173, 1.228], [0.265, 1.826, 1.161], [0.757, 9.859, 7.59], [1.15, 7.677, 2.811], [11.021, 8.095, 5.125]], "Hf": [[8.708, 2.623, 6.491], [5.347, 2.771, 9.01], [8.018, 5.395, 9.022], [9.561, 8.128, 2.274], [7.338, 1.117, 3.813], [8.391, 6.44, 5.324], [5.35, 6.471, 2.846], [4.102, 9.273, 1.446]], "La": [[7.276, 8.965, 10.882], [4.864, 5.887, 10.709], [3.954, 10.343, 9.269], [10.878, 4.159, 3.682], [7.27, 10.906, 7.137], [8.916, 2.208, 10.199], [5.705, 4.216, 5.829], [3.165, 1.445, 6.599], [11.202, 4.921, 7.265], [2.159, 2.875, 10.24], [10.931, 0.262, 4.509], [6.103, 7.816, 7.617], [3.421, 9.488, 4.871], [0.55, 9.768, 11.123], [3.163, 1.327, 2.721], [10.826, 5.589, 0.13]], "O": [[3.781, 1.385, 9.014], [1.418, 7.408, 4.733], [5.303, 8.308, 3.713], [11.104, 3.186, 0.119], [1.704, 4.629, 5.189], [7.912, 9.059, 2.812], [0.773, 3.02, 8.384], [6.373, 5.319, 1.537], [3.975, 2.724, 4.62], [3.867, 7.367, 6.26], [11.098, 9.071, 8.891], [10.436, 0.643, 0.428], [1.869, 5.136, 11.129], [1.83, 1.147, 0.682], [8.725, 0.771, 5.549], [0.283, 1.961, 2.903], [2.529, 3.705, 2.486], [9.879, 6.946, 4.004], [0.213, 7.851, 1.183], [6.916, 6.975, 9.74], [1.852, 6.249, 7.298], [4.134, 7.459, 9.029], [6.49, 1.994, 10.489], [6.107, 9.805, 8.961], [9.907, 6.438, 9.097], [2.137, 0.309, 4.673], [9.116, 3.833, 8.203], [2.787, 9.401, 11.169], [9.368, 4.549, 5.574], [4.163, 10.622, 2.9], [2.654, 8.501, 2.637], [8.76, 6.811, 1.025], [5.186, 10.687, 0.277], [10.164, 7.263, 6.537], [10.821, 2.34, 6.058], [0.975, 5.871, 2.479], [6.191, 4.588, 8.891], [3.975, 5.548, 4.363], [9.532, 1.231, 8.155], [5.534, 7.908, 1.04], [2.332, 9.145, 7.733], [6.177, 1.433, 2.208], [11.124, 9.024, 3.466], [7.47, 8.326, 5.569], [6.933, 2.088, 7.523], [7.318, 2.822, 4.877], [1.062, 0.331, 7.777], [6.808, 5.871, 4.247], [7.48, 5.963, 7.064], [9.354, 4.444, 2.124], [8.372, 8.909, 8.239], [4.236, 3.695, 10.43], [9.01, 0.525, 2.869], [11.241, 9.623, 6.041], [4.288, 3.367, 7.3], [7.812, 0.13, 0.22], [3.798, 6.053, 1.654], [4.519, 10.803, 6.738], [8.436, 4.528, 10.832], [9.528, 9.495, 0.75], [6.515, 10.783, 4.681]]}}, "structure_relaxed_by_dft": {"cubic_cell_side_angstrom": 11.25, "positions_angstrom": {"Al": [[6.265, 0.834, 0.527], [6.786, 9.104, 4.256], [2.329, 5.209, 1.571], [11.171, 1.605, 7.712], [2.554, 6.276, 5.57], [9.144, 11.124, 1.267], [9.93, 7.925, 8.229], [2.922, 7.467, 7.847], [2.992, 4.133, 4.102], [8.047, 5.236, 1.201], [0.269, 1.861, 1.187], [0.779, 9.838, 7.592], [1.138, 7.701, 2.797], [11.041, 8.108, 5.129]], "Hf": [[8.686, 2.622, 6.48], [5.378, 2.756, 8.962], [8.028, 5.376, 9.024], [9.528, 8.102, 2.288], [7.321, 1.049, 3.865], [8.415, 6.458, 5.35], [5.35, 6.542, 2.854], [4.062, 9.332, 1.348]], "La": [[7.272, 8.941, 10.888], [4.886, 5.84, 10.74], [3.95, 10.399, 9.115], [10.879, 4.219, 3.683], [7.705, 10.764, 7.246], [8.918, 2.219, 10.21], [5.693, 4.239, 5.773], [3.009, 1.589, 6.557], [11.214, 4.855, 7.263], [2.185, 2.863, 10.265], [10.965, 0.286, 4.448], [6.047, 7.742, 7.628], [3.375, 9.558, 4.857], [0.522, 9.716, 11.129], [3.377, 1.393, 2.689], [10.824, 5.576, 0.123]], "O": [[3.772, 1.422, 8.982], [1.449, 7.455, 4.734], [5.28, 8.293, 3.879], [11.072, 3.167, 0.088], [1.702, 4.642, 5.202], [7.868, 8.937, 2.914], [0.786, 2.971, 8.4], [6.376, 5.352, 1.557], [4.008, 2.803, 4.587], [3.883, 7.33, 6.328], [11.162, 9.02, 8.902], [10.511, 0.605, 0.472], [1.869, 5.13, 11.139], [1.889, 1.273, 0.79], [8.773, 0.785, 5.516], [0.084, 2.053, 2.907], [2.483, 3.717, 2.488], [9.921, 6.951, 4.036], [0.159, 7.821, 1.183], [6.922, 6.954, 9.754], [1.827, 6.23, 7.31], [4.124, 7.422, 9.09], [6.499, 2.019, 10.498], [6.118, 9.802, 8.769], [9.96, 6.356, 9.103], [2.112, 0.409, 4.542], [9.126, 3.789, 8.216], [2.758, 9.544, 11.069], [9.36, 4.554, 5.58], [4.188, 10.599, 2.854], [2.627, 8.523, 2.516], [8.698, 6.881, 0.943], [5.233, 10.687, 0.192], [10.202, 7.261, 6.557], [10.834, 2.329, 6.11], [1.005, 5.9, 2.503], [6.206, 4.587, 8.89], [3.956, 5.597, 4.356], [9.541, 1.117, 8.181], [5.512, 7.954, 1.099], [2.328, 9.09, 7.739], [6.158, 1.368, 2.216], [11.124, 9.034, 3.456], [7.537, 8.367, 5.689], [6.982, 2.082, 7.565], [7.309, 2.798, 4.873], [1.065, 0.298, 7.819], [6.828, 5.936, 4.263], [7.513, 5.951, 7.079], [9.41, 4.601, 2.079], [8.482, 8.859, 8.401], [4.264, 3.671, 10.42], [8.951, 0.441, 2.879], [11.237, 9.644, 6.046], [4.308, 3.414, 7.286], [7.855, 0.162, 0.181], [3.818, 6.036, 1.659], [4.12, 10.908, 6.633], [8.413, 4.515, 10.842], [9.473, 9.491, 0.798], [6.514, 10.76, 4.792]]}}, "run_times": ["melt and quench on the learned potential PET-MAD-S 1.6 (with VASP's single points, to correct its pressure), 6 runs (96 to 101 atoms): 3,624 to 7,517 s each on 4 vCPUs (Intel Xeon).", "r²SCAN+rVV10 relaxation in VASP, 6 runs (96 to 101 atoms): 331 to 1,285 s each on 16 vCPUs (AMD EPYC, Intel Xeon).", "r²SCAN response to a field in VASP, 4 runs (96 to 99 atoms): 1,170 to 3,258 s each on 16 vCPUs (AMD EPYC, Intel Xeon).", "r²SCAN+rVV10 force constants in VASP, 4 runs (96 to 99 atoms): 701 to 1,203 s each on 16 vCPUs (AMD EPYC, Intel Xeon).", "r²SCAN+rVV10 elastic constants in VASP, 6 runs (96 to 101 atoms): 1,411 to 3,773 s each on 16 vCPUs (AMD EPYC, Intel Xeon).", "HSE06 levels in VASP, 4 runs (96 to 99 atoms): 182 to 437 s each on 16 vCPUs (AMD EPYC, Intel Xeon).", "r²SCAN optical spectrum in VASP, 4 runs (96 to 99 atoms): 857 to 1,467 s each on 16 vCPUs (AMD EPYC, Intel Xeon)."]}